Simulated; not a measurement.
{"material": "amorphous SiO₂/largely crystalline HfO₂ with an oxide layer of 50% P and 50% V, at 10.9×10¹⁴ cations/cm²", "family": "thinner and thicker dipole layers between amorphous silica and largely crystalline hafnia", "design": {"dopant": "P", "codopant": "V", "share": 50, "cations": 12}, "added_cations_1e14_per_cm2": {"P": 5.44, "V": 5.44}, "method": "Learned potentials made this structure. NEP89 quenched the two films, and PET-MAD relaxed them, and then, with every mass set to 25 u, melted the middle of the stack at 5000 K, held it at 3200 K for 4.5 ps, cooled it to 1400 K in 9 ps and then to 100 K, and relaxed it. r²SCAN at 500 eV (PAW, Γ point, dipole correction) then relaxed it for up to 12 steps, towards 0.12 eV/Å. Atoms tagged 0 stayed where the potentials put them, and those tagged 2 moved as one body. The undoped stacks' and crystalline oxides' values were calculated beforehand in the DFT code, with the same PAW files. A threshold shift is the vacuum step of a blank, which is the same stack with a layer of HfO₂, less this stack's. In trials with P alone, at eight cations a cell, no chain of bonds joined the silica to the hafnia in 3 of 16 cells. The shift of such a cell is that of two separate faces with the oxide between them, and not of a bonded gate stack. The blank's layer has as many cations as this one. What HSE06 adds to the blank is taken from a blank with eight. No cell was tested for whether bonds still join the silica to the hafnia.", "check_against_measurements": "At this dose the method failed its check. With La, Al and Y, mean shifts from the blank were 0.37 V off, where predicting no shift gives 0.29, though the three came out in the measured order. From the stack with no layer, which wasn't the check's zero, they were 0.20 V off. The measured values were interpolated or scaled from other doses, and the other elements and quantities are unchecked at this one. No measured shift was compared for P. No measured shift was compared for V.", "limits": "There is no silicon channel, gate metal or fixed charge, and the layer was put at the interface by hand. The potentials have no explicit long-range electrostatics. PET-MAD's energies favour large dipoles more than r²SCAN's do, so it probably exaggerates differences between layers. The slab's free faces can set its gap. The melt's height is fixed by an assumed volume for each oxide, which the added thickness mostly repeats.", "note": "This is one small glass. Its step scatters from glass to glass by 0.6 to 1.2 V, depending on the layer, so only the mean of many is a prediction. A state's shares are as the DFT code divides it among the atoms, and another division would give other shares.", "zero_of_the_shifts": "The blank only adds HfO₂ to HfO₂, which should shift nothing, yet its vacuum step lies 0.41 ± 0.05 V from that of the stack with no layer, for an unknown cause. So the zero of these shifts is unsure by about that much, and those from the blank were mostly more negative than the measured ones.", "r2SCAN": {"vacuum_step_hafnia_less_silica_eV": -1.577, "slab_gap_eV": 1.861, "highest_filled_state_shares": {"Si": 0.0, "O": 0.95, "Hf": 0.02, "P": 0.01, "V": 0.01}, "lowest_empty_state_shares": {"Si": 0.0, "O": 0.25, "Hf": 0.02, "P": 0.0, "V": 0.72}, "threshold_shift_V": -1.006, "largest_force_left_eV_per_angstrom": 0.116, "dopants": {"P": {"effective_coordination_number": 3.89, "oxygen_bond_angstrom": 1.537, "share_of_its_oxygens_on_Si": 0.18, "share_of_its_oxygens_on_Hf": 0.41}, "V": {"effective_coordination_number": 3.35, "oxygen_bond_angstrom": 1.703, "share_of_its_oxygens_on_Si": 0.35, "share_of_its_oxygens_on_Hf": 0.3}}, "Si_O_Si_bridges": 42, "oxygens_on_one_Si": 12, "O_O_bonds": 0}, "structure_from_the_learned_potentials": {"cell_angstrom": [10.5, 10.5, 32.0], "elements": "Si O O O O O Si O O O O O Si Si O Si O O O Si O O O Si O Si Si Si O O Si Si O Si Si Si O O O Si Si O Si O O Si O O O O O Si O Si O O O O Si O Si O Si O O O O O O O O O O O O O O O Hf Hf O O O O O Hf Hf Hf Hf O O O O O O O Hf O Hf Hf O Hf O Hf Hf O O O O O Hf O O O O O O Hf O O O Hf O O Hf Hf O Hf O O Hf O Hf Hf O Hf O O O O O O Hf Hf O O O P O O O O O O O V P O V O P V O O O O O O O V O P P O O O O O O O O O V O V P", "tags": "110111110011111110000100100001110110001000001000001010101010001011100111111222121221212111212211212222212221112112122112121111122212212211122211111111111111111111111111111111111111111111", "positions_angstrom": [[0.272, 3.726, 10.411], [5.798, 7.473, 17.492], [5.498, 1.942, 7.777], [5.356, 7.944, 13.908], [3.933, 6.164, 18.301], [4.347, 7.473, 11.43], [1.937, 5.98, 9.234], [9.406, 4.351, 10.957], [8.62, 5.064, 6.678], [3.021, 6.167, 7.984], [2.18, 0.703, 11.644], [6.971, 5.081, 11.585], [5.267, 8.603, 10.781], [4.656, 2.049, 13.434], [2.616, 8.269, 14.417], [6.082, 4.648, 12.888], [8.93, 6.884, 11.555], [2.45, 4.68, 5.775], [6.457, 4.384, 8.006], [3.416, 8.642, 6.238], [3.221, 0.674, 7.417], [8.162, 5.877, 9.26], [1.993, 8.897, 7.034], [6.089, 3.212, 6.955], [4.582, 5.238, 12.639], [8.752, 9.887, 7.3], [2.376, 6.126, 6.469], [6.188, 8.374, 7.789], [5.011, 3.895, 5.952], [3.843, 1.73, 9.904], [1.464, 7.107, 14.129], [3.698, 0.619, 11.082], [9.232, 0.253, 6.0], [8.337, 5.546, 10.831], [9.165, 7.056, 13.155], [0.744, 7.982, 7.561], [3.233, 3.182, 7.77], [9.786, 8.64, 7.472], [1.05, 7.371, 9.076], [7.53, 5.58, 7.793], [8.826, 3.444, 6.579], [0.48, 1.343, 7.618], [0.002, 1.269, 6.058], [3.533, 9.895, 5.208], [9.231, 5.598, 13.805], [3.462, 3.5, 6.171], [7.404, 2.807, 6.107], [4.726, 8.61, 7.172], [8.807, 0.345, 8.619], [3.287, 2.171, 5.264], [0.7, 6.777, 18.368], [3.953, 1.818, 8.319], [1.335, 3.55, 11.616], [2.821, 0.724, 5.811], [2.834, 5.714, 10.53], [9.991, 2.781, 5.651], [4.668, 0.841, 12.358], [9.069, 2.975, 8.121], [4.109, 8.057, 14.946], [6.768, 6.92, 7.371], [9.789, 1.638, 8.678], [0.836, 6.633, 6.631], [3.5, 6.18, 11.915], [7.237, 9.408, 7.126], [4.205, 9.761, 10.411], [10.457, 2.147, 10.043], [0.919, 4.682, 9.243], [3.229, 7.18, 5.557], [1.272, 0.677, 5.297], [3.226, 6.887, 21.229], [5.793, 3.049, 12.956], [6.093, 8.359, 9.416], [2.085, 2.44, 19.268], [8.88, 3.847, 21.229], [8.937, 1.938, 23.05], [10.12, 5.426, 26.743], [2.063, 5.432, 26.782], [7.631, 3.684, 24.974], [2.737, 0.52, 19.388], [0.915, 0.176, 26.363], [0.464, 4.098, 18.219], [10.158, 3.675, 24.785], [2.064, 8.925, 26.782], [9.158, 5.457, 23.155], [4.865, 5.438, 26.724], [10.467, 0.269, 22.59], [3.496, 8.93, 25.247], [10.356, 3.659, 22.639], [4.98, 3.762, 22.633], [3.654, 8.784, 23.093], [4.866, 1.937, 26.725], [0.92, 8.894, 22.888], [10.157, 7.178, 24.786], [4.906, 7.182, 24.765], [4.212, 1.963, 23.134], [6.352, 9.138, 19.789], [8.748, 5.433, 25.27], [1.233, 5.322, 22.801], [8.748, 1.934, 25.27], [0.916, 7.178, 26.364], [7.634, 7.185, 24.974], [6.156, 0.186, 26.357], [4.865, 8.935, 26.721], [2.322, 8.813, 21.465], [0.917, 3.677, 26.364], [2.377, 0.178, 24.964], [4.905, 3.681, 24.769], [0.946, 1.981, 22.705], [3.256, 8.937, 19.441], [6.311, 5.445, 22.814], [6.158, 3.684, 26.357], [4.752, 1.26, 19.461], [6.094, 8.776, 22.637], [7.305, 5.435, 26.787], [6.651, 0.63, 21.9], [2.38, 3.681, 24.967], [10.121, 8.934, 26.742], [7.577, 9.231, 21.326], [3.133, 2.626, 13.492], [2.067, 1.927, 26.782], [6.407, 3.378, 21.332], [6.158, 7.185, 26.354], [7.272, 1.683, 19.277], [3.717, 5.421, 23.133], [5.07, 7.026, 22.624], [4.946, 7.859, 19.34], [0.95, 4.134, 20.702], [3.497, 1.93, 25.25], [7.308, 1.937, 26.792], [7.63, 0.187, 24.976], [7.566, 5.42, 20.989], [7.305, 8.937, 26.788], [3.496, 5.433, 25.25], [4.898, 0.081, 22.669], [2.377, 7.18, 24.963], [8.748, 8.936, 25.268], [8.944, 9.087, 23.125], [10.168, 2.127, 19.707], [5.755, 6.623, 20.684], [4.904, 0.184, 24.769], [10.125, 1.927, 26.738], [10.156, 0.174, 24.783], [9.95, 7.303, 22.702], [7.966, 2.047, 21.171], [1.179, 6.308, 15.509], [6.059, 0.599, 17.402], [9.059, 0.189, 20.965], [4.844, 6.335, 17.119], [2.253, 6.313, 12.942], [4.422, 9.27, 15.95], [5.651, 5.049, 16.781], [3.475, 0.054, 21.315], [9.66, 8.592, 19.402], [7.872, 7.957, 13.679], [9.008, 0.238, 18.033], [0.101, 5.47, 16.752], [10.263, 7.151, 19.485], [5.65, 2.981, 17.927], [10.108, 10.49, 19.121], [4.13, 6.64, 15.782], [5.941, 1.58, 18.617], [4.69, 0.437, 16.278], [0.09, 7.757, 13.526], [9.177, 6.109, 19.71], [8.5, 3.02, 14.027], [6.413, 8.964, 11.914], [1.063, 0.026, 18.248], [3.446, 0.827, 17.242], [9.21, 6.234, 16.739], [2.443, 5.306, 21.577], [0.484, 1.747, 13.55], [6.608, 8.847, 13.474], [6.67, 4.174, 17.638], [7.705, 3.75, 16.657], [6.794, 5.032, 14.285], [0.611, 7.244, 20.874], [1.117, 10.347, 20.76], [7.024, 4.815, 18.939], [3.503, 4.066, 21.172], [10.143, 4.159, 15.755], [6.638, 10.104, 14.214], [8.204, 7.301, 21.609], [8.469, 4.33, 14.86], [4.845, 1.548, 14.98], [1.678, 2.136, 12.613], [0.756, 3.205, 19.4]]}, "structure_after_r2SCAN": {"cell_angstrom": [10.5, 10.5, 32.0], "elements": "Si O O O O O Si O O O O O Si Si O Si O O O Si O O O Si O Si Si Si O O Si Si O Si Si Si O O O Si Si O Si O O Si O O O O O Si O Si O O O O Si O Si O Si O O O O O O O O O O O O O O O Hf Hf O O O O O Hf Hf Hf Hf O O O O O O O Hf O Hf Hf O Hf O Hf Hf O O O O O Hf O O O O O O Hf O O O Hf O O Hf Hf O Hf O O Hf O Hf Hf O Hf O O O O O O Hf Hf O O O P O O O O O O O V P O V O P V O O O O O O O V O P P O O O O O O O O O V O V P", "tags": "110111110011111110000100100001110110001000001000001010101010001011100111111222121221212111212211212222212221112112122112121111122212212211122211111111111111111111111111111111111111111111", "positions_angstrom": [[0.28, 3.75, 10.471], [6.151, 8.226, 17.286], [5.498, 1.942, 7.777], [5.701, 8.366, 13.895], [4.412, 6.885, 18.316], [4.553, 7.624, 11.474], [1.999, 6.022, 9.281], [9.43, 4.471, 10.956], [8.62, 5.064, 6.678], [3.021, 6.167, 7.984], [2.391, 0.863, 11.888], [7.115, 5.575, 11.52], [5.39, 8.774, 10.78], [5.023, 2.405, 13.23], [2.946, 8.758, 14.129], [6.33, 4.973, 12.806], [9.247, 7.129, 11.341], [2.45, 4.68, 5.775], [6.457, 4.384, 8.006], [3.416, 8.642, 6.238], [3.221, 0.674, 7.417], [8.281, 5.963, 9.171], [1.993, 8.897, 7.034], [6.089, 3.212, 6.955], [4.773, 5.448, 12.692], [8.752, 9.887, 7.3], [2.376, 6.126, 6.469], [6.188, 8.374, 7.789], [5.011, 3.895, 5.952], [3.819, 1.811, 9.904], [1.74, 7.622, 13.969], [3.834, 0.78, 11.149], [9.232, 0.253, 6.0], [8.522, 5.786, 10.746], [9.481, 7.442, 12.922], [0.744, 7.982, 7.561], [3.233, 3.182, 7.77], [9.786, 8.64, 7.472], [1.076, 7.383, 9.081], [7.53, 5.58, 7.793], [8.826, 3.444, 6.579], [0.48, 1.343, 7.618], [0.002, 1.269, 6.058], [3.533, 9.895, 5.208], [9.538, 6.028, 13.664], [3.462, 3.5, 6.171], [7.404, 2.807, 6.107], [4.726, 8.61, 7.172], [8.807, 0.345, 8.619], [3.287, 2.171, 5.264], [1.107, 7.623, 18.208], [3.953, 1.818, 8.319], [1.249, 3.578, 11.754], [2.821, 0.724, 5.811], [2.965, 5.866, 10.562], [9.991, 2.781, 5.651], [4.959, 1.108, 12.269], [9.069, 2.975, 8.121], [4.384, 8.626, 14.82], [6.768, 6.92, 7.371], [9.789, 1.638, 8.678], [0.836, 6.633, 6.631], [3.679, 6.35, 11.925], [7.237, 9.408, 7.126], [4.27, 9.895, 10.486], [10.447, 2.192, 10.046], [1.024, 4.699, 9.356], [3.229, 7.18, 5.557], [1.272, 0.677, 5.297], [3.751, 7.694, 21.102], [6.169, 3.356, 12.668], [6.129, 8.438, 9.4], [2.633, 3.252, 19.146], [9.41, 4.673, 21.103], [9.494, 2.758, 22.9], [10.727, 6.248, 26.623], [2.67, 6.254, 26.662], [8.238, 4.506, 24.854], [3.255, 1.32, 19.31], [1.522, 0.998, 26.243], [0.995, 4.906, 18.116], [10.764, 4.498, 24.666], [2.671, 9.747, 26.662], [9.768, 6.263, 23.056], [5.472, 6.26, 26.604], [11.02, 1.082, 22.466], [4.102, 9.752, 25.128], [10.902, 4.467, 22.508], [5.532, 4.572, 22.504], [4.24, 9.589, 22.975], [5.473, 2.759, 26.606], [1.479, 9.69, 22.771], [10.764, 8.0, 24.666], [5.513, 8.004, 24.646], [4.8, 2.776, 23.017], [6.941, 9.896, 19.603], [9.355, 6.256, 25.15], [1.825, 6.112, 22.697], [9.355, 2.756, 25.15], [1.522, 8.0, 26.245], [8.24, 8.008, 24.855], [6.763, 1.008, 26.238], [5.472, 9.757, 26.602], [2.889, 9.627, 21.379], [1.524, 4.499, 26.245], [2.984, 1.0, 24.844], [5.512, 4.503, 24.65], [1.498, 2.79, 22.572], [3.83, 9.754, 19.353], [6.887, 6.252, 22.681], [6.765, 4.507, 26.237], [5.29, 1.922, 19.342], [6.655, 9.591, 22.454], [7.912, 6.257, 26.667], [7.213, 1.427, 21.725], [2.987, 4.503, 24.848], [10.727, 9.756, 26.622], [8.161, 10.017, 21.152], [3.504, 2.986, 13.289], [2.674, 2.749, 26.662], [6.945, 4.178, 21.193], [6.765, 8.007, 26.235], [7.775, 2.452, 19.108], [4.296, 6.247, 23.013], [5.66, 7.835, 22.512], [5.495, 8.659, 19.2], [1.485, 4.94, 20.581], [4.104, 2.752, 25.13], [7.915, 2.759, 26.672], [8.236, 1.009, 24.856], [8.07, 6.216, 20.827], [7.912, 9.759, 26.668], [4.103, 6.255, 25.13], [5.479, 0.897, 22.543], [2.984, 8.003, 24.843], [9.354, 9.758, 25.149], [9.506, 9.92, 22.984], [10.709, 2.933, 19.582], [6.284, 7.428, 20.552], [5.511, 1.006, 24.649], [10.732, 2.749, 26.619], [10.763, 0.996, 24.663], [10.494, 8.112, 22.58], [8.512, 2.86, 21.006], [1.426, 7.019, 15.426], [6.544, 1.284, 17.247], [9.617, 1.016, 20.823], [5.196, 7.046, 17.053], [2.462, 6.581, 12.959], [4.652, 9.937, 15.72], [6.02, 5.776, 16.67], [3.999, 0.88, 21.243], [10.122, 9.41, 19.367], [8.183, 8.324, 13.444], [9.565, 1.014, 17.888], [0.405, 6.2, 16.691], [10.723, 7.96, 19.371], [6.051, 3.679, 17.812], [10.633, 11.303, 19.011], [4.342, 7.296, 15.789], [6.442, 2.278, 18.46], [5.143, 1.041, 16.146], [0.388, 8.201, 13.248], [9.615, 6.926, 19.551], [8.968, 3.417, 14.026], [6.596, 9.256, 11.786], [1.601, 0.807, 18.156], [3.959, 1.552, 17.116], [9.51, 6.941, 16.712], [2.992, 6.116, 21.452], [1.023, 1.951, 14.009], [6.92, 9.225, 13.324], [7.037, 4.894, 17.518], [8.071, 4.42, 16.559], [7.096, 5.313, 14.18], [1.094, 7.992, 20.741], [1.665, 11.147, 20.651], [7.431, 5.558, 18.792], [4.052, 4.867, 21.066], [10.447, 4.837, 15.74], [7.033, 10.518, 13.992], [8.736, 8.081, 21.525], [8.825, 4.785, 14.756], [5.31, 2.088, 14.812], [1.932, 2.341, 12.792], [1.301, 4.009, 19.289]]}, "run_times": ["melt and quench of 2 cells with the learned potential PET-MAD, 64 runs (186 atoms): 2,482 to 6,458 s each on 4 vCPUs (AMD EPYC, Intel Xeon).", "r²SCAN relaxation, 127 runs (186 atoms): 178 to 1,046 s each on 16 vCPUs (AMD EPYC, Intel Xeon).", "HSE06 single point, 4 runs (186 atoms): 775 to 1,343 s each on 16 vCPUs (AMD EPYC, Intel Xeon)."]}